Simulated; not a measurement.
{"formula": "Zr2Pd2AlSb", "space_group": "I-42d", "property": "band gap under pressure", "method": {"name": "r²SCAN, from cells of slightly less and more volume with the shape and atoms relaxed, at 0 K", "program": "dft", "known_error": "In our tests of r²SCAN on nine mostly stiff crystals without moments, the gap's dE/d ln V was on average 1.0 eV from the measured one and its dE/dP 7 meV per GPa, though a soft crystal's error per GPa can be many times that."}, "notes": ["The slopes leave out spin–orbit coupling, which can change them.", "The remaining notes are on the crystal's structure and ground state.", "In an intermetallic compound, boride, carbide or silicide of a transition metal, the gap in r²SCAN can be too wide as well as too narrow."], "caution": "Some of these results are doubtful; see the notes after them.", "values": {"gap_slope_with_pressure_meV_per_GPa": null, "gap_slope_with_log_volume_eV": null, "least_direct_gap_slope_with_log_volume_eV": -1.12, "hydrostatic_bulk_modulus_GPa": 128}, "structure": {"cell": {"a": 6.278, "c": 12.566}, "sites": [["Zr", "8c", 0, 0, 0.2456], ["Pd", "8d", 0.2413, 0.25, 0.125], ["Al", "4a", 0, 0, 0], ["Sb", "4b", 0, 0, 0.5]], "relaxed_in": "r²SCAN", "starting_structure": "a calculated one from the Open Quantum Materials Database"}, "ground_state": {"method": "r²SCAN", "program": "dft", "energy_above_hull_meV_per_atom": 18, "band_gap_eV": 0.69, "band_gap_with_spin_orbit_eV": 0.66, "magnetic_order": "none"}, "notes_on_the_results": {"notes": ["With 2% less and more volume (steps of 0.02 in ln V), and the shape and atoms relaxed, the pressure changes by +2.68 and −2.45 GPa, which is a bulk modulus of 128 GPa. Each 1% of volume changes a by 0.33% and c by 0.35%.", "The r²SCAN gap changes by +3 meV when squeezed and by −18 meV when stretched. Those make no single slope, as the top of the valence bands moves to another k-point when stretched. The squeezed side alone gives a dE/d ln V of −0.16 eV and the stretched side −0.91, and neither counts as a result.", "The least direct gap changes by +23 meV when squeezed and by −22 meV when stretched, so its dE/d ln V is −1.12 eV and its dE/dP is 8.8 meV per GPa."]}, "run_times": {"this_property": ["r²SCAN relaxation in a fixed cell, 5 runs (12 atoms, 147 k-points): from 7 s (1 step) to 13 s (4 steps) on 16 vCPUs (AMD EPYC), summing to 55 s.", "r²SCAN single point with band energies, 3 runs (12 atoms, 5×5×5 k-mesh): from 19 s to 21 s (both of those: bands at 31 k-points) on 4 vCPUs (AMD EPYC), summing to 61 s.", "Together these used 19 vCPU-minutes."]}}